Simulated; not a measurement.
{"formula": "Tl2InSbBr6", "space_group": "R3", "property": "relaxed structure and formation energy", "method": {"name": "r²SCAN+rVV10", "program": "our DFT code"}, "notes": ["A learned potential took the relaxation's first steps, and DFT finished it. No distortion of lower symmetry was looked for, except any that an order of spins or orbitals brings, so the crystal may be unstable against one.", "The values with spin–orbit coupling rest on a further run, with no atom moved. All the others leave it out. In our tests on six compounds, our DFT code and VASP differed by 0.01 eV per atom on average in the coupling's effect on the formation energy.", "The hull is built from a list of measured and predicted phases of these elements, in the same method. Most of those were relaxed by a learned potential and then loosely by DFT, which in a few left the potential's cell as it was.", "Without spin–orbit coupling, which lowers free atoms of Tl, Pb, Bi and Po, the cohesive energy is too high.", "A label such as Tl1 counts that element's sites, in the structure's order.", "Our list of phases has no other structure of this formula, so none was compared.", "Without spin–orbit coupling, the gap in r²SCAN+rVV10 of a halide of Tl or Pb is typically about 10% too narrow.", "With spin–orbit coupling a gap in r²SCAN+rVV10 is usually too narrow, so it needn't be nearer the real one than the gap without."], "caution": "Some of these results are doubtful; see the notes after them.", "structure": {"cell": {"a": 8.378, "c": 16.872}, "sites": [["Tl", "3a", 0, 0, 0], ["Tl", "3a", 0, 0, 0.4676], ["In", "3a", 0, 0, 0.2454], ["Sb", "3a", 0, 0, 0.7245], ["Br", "9b", -0.01, 0.3923, 0.4716], ["Br", "9b", 0.0876, 0.685, 0.294]], "relaxed_in": "r²SCAN+rVV10", "before_relaxation": {"source": "a calculated one from the Alexandria database", "space_group": "R3", "cell": {"a": 8.092, "c": 20.991}, "sites": [["Tl", "3a", 0, 0, 0], ["Tl", "3a", 0, 0, 0.4943], ["In", "3a", 0, 0, 0.2042], ["Sb", "3a", 0, 0, 0.6996], ["Br", "9b", 0.0142, 0.4098, 0.4412], ["Br", "9b", 0.083, 0.716, 0.2833]]}}, "values": {"formation_energy_eV_per_atom": -0.766, "energy_above_hull_meV_per_atom": 123, "cohesive_energy_eV_per_atom": 2.67, "band_gap_eV": 1.95, "gap_is_direct": false, "least_direct_gap_eV": 2.11, "density_g_per_cm3": 5.46, "volume_Å3_per_atom": 34.19, "magnetic_order": "none", "formation_energy_with_spin_orbit_eV_per_atom": -0.724, "band_gap_with_spin_orbit_eV": 1.75, "least_direct_gap_with_spin_orbit_eV": 1.79, "dimensions_of_bonding": 3, "is_polar": true, "nearest_neighbours_Å": {"Sb–Br": 2.7, "In–Br": 3.08, "Tl–Br": 3.33}, "neighbours": {"Tl1": "6 Br (3 at 3.34 and 3 at 3.42 Å)", "Tl2": "6 Br (3 at 3.33 and 3 at 3.44 Å) and 1 In at 3.75 Å", "In": "6 Br (3 at 3.08 and 3 at 3.18 Å) and 1 Tl at 3.75 Å", "Sb": "6 Br (3 at 2.70 and 3 at 2.96 Å) [SbBr₆ octahedron, angles 81 to 101°]", "Br1": "1 Sb at 2.96 Å, 1 In at 3.08 Å and 2 Tl at 3.33 and 3.42 Å", "Br2": "1 Sb at 2.70 Å, 1 In at 3.18 Å and 2 Tl at 3.34 and 3.44 Å"}, "lowest_mixture_of_other_formulas": [{"formula": "Tl3InBr6", "space_group": "P4_2/m", "share_of_atoms": 0.5, "formation_energy_eV_per_atom": -0.996, "structure_is_by_analogy": true}, {"formula": "Tl3Sb2Br9", "space_group": "P2_1/c", "share_of_atoms": 0.233, "formation_energy_eV_per_atom": -0.811, "structure_is_by_analogy": true}, {"formula": "InBr3", "space_group": "C2/m", "share_of_atoms": 0.2, "formation_energy_eV_per_atom": -1.007, "structure_is_from": "the Materials Project"}, {"formula": "Sb", "share_of_atoms": 0.067}], "energy_above_that_mixture_meV_per_atom": 123}, "notes_on_the_results": {"notes": ["The crystal's relaxation moved far from the starting structure.", "Through its 6 Br, Tl1 shares a face with 1 In, edges with 3 Sb, and corners with 6 Tl (Tl–Br–Tl 105 to 120°) and 3 In. Through its 6 Br, Tl2 shares a face with 1 Sb, edges with 3 In, and corners with 6 Tl (Tl–Br–Tl 105 to 120°) and 3 Sb. Through its 6 Br, In shares a face with 1 Tl, edges with 3 Tl, and corners with 3 Tl and 6 Sb. Through its 6 Br, Sb shares a face with 1 Tl, edges with 3 Tl, and corners with 3 Tl and 6 In.", "The formation energy is relative to hcp Tl, fcc In, rhombohedral Sb and solid Br₂.", "No moments survive from a start with parallel spins.", "The band gap is indirect, from Γ to a point near k = (0.4, −0.18, 1.43). The least direct gap lies at Γ. Here k is in the reciprocal axes of the conventional cell."], "on_the_method": {"known_error": "On compounds with a large volume per atom in our tests, it missed measured formation enthalpies by 0.06 eV per atom and volumes by 1.7% on average. Its competing phases and elements may have used any of our builds. Put on one zero, their energies agreed within 0.13 meV per atom in nine of ten, but about one magnetic run in fifty ended in another state."}}, "run_times": {"relaxation_and_ground_state": ["The learned potential PET-MAD, first guess at the structure, which DFT may not use (10 atoms): 12 s on 4 vCPUs (Intel Xeon).", "Our DFT code, r²SCAN+rVV10 single point, 2 runs (10 atoms, 3×3×3 k-mesh): 16 s and 17 s (spin-polarised) on 4 vCPUs (Intel Xeon).", "Our DFT code, r²SCAN+rVV10 relaxation, 2 runs (10 atoms, 3×3×3 k-mesh): 12 s (2 steps) and 56 s (14 steps) on 4 vCPUs (Intel Xeon).", "Our DFT code, r²SCAN+rVV10 relaxation (10 atoms, 5×5×5 k-mesh, 2 steps): 5 s on 16 vCPUs (AMD EPYC).", "Our DFT code, r²SCAN+rVV10 single point with band energies (10 atoms, 3×3×3 k-mesh, bands at 47 k-points): 5 s on 16 vCPUs (AMD EPYC).", "Our DFT code, r²SCAN+rVV10 single point with band energies, 3 runs (10 atoms, 3×3×3 k-mesh): from 15 s (bands at 15 k-points) to 17 s (bands at 18 k-points) on 4 vCPUs (Intel Xeon), summing to 48 s.", "Our DFT code, r²SCAN+rVV10+SOC single point with band energies, 2 runs (10 atoms, 3×3×3 k-mesh): 10 s (bands at 9 k-points) and 10 s (with a search for the band edges over many further k-points) on 16 vCPUs (Intel Xeon).", "Together these used 19 vCPU-minutes."]}}